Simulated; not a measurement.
{"what": "Modifying a surface, as before an etch: added F, on bare 4H-SiC(11-20)", "coverage": "32 F atoms in the cell, which is 29.8 per nm², or 16 for each (1×1) cell of the unreconstructed face", "series": "The coverage changes, through 2, 4, 8, 12, 16, 20, 24 and 32 in the cell.", "method": "Plane-wave PAW DFT in our DFT code, with a smooth cutoff centred on 570 eV, a Γ-centred 3×3 mesh, a dipole correction, and Gaussian smearing of 0.02 eV, extrapolated to zero. Slabs and gases were relaxed in r²SCAN+rVV10. RPBE, rev-vdW-DF2 and HSE06 are single points on the r²SCAN+rVV10 structures and lattice, and of those only rev-vdW-DF2 has dispersion. The cell keeps the untreated lattice, so a modified layer can be strained. Energies have no zero-point, thermal or spin–orbit terms, and none is a barrier. Each slab's energy had a search for lower electronic states, spin-polarised ones included (a lighter one in HSE06). Each gas is the lowest of a few shapes, in each functional's own lowest spin, which needn't be the measured ground state.", "starting_surface": "C₅₆Si₅₆, over 107.2 Å². The slab was cut from the bulk crystal, with 7 atomic layers and a bare, relaxed back. The lowest 3 are held. The best arrangements from annealing with the learned potential PET-MAD-S were at most 0.01 eV lower in DFT.", "search": "Basin hopping with short anneals, on the learned potentials PET-MAD-XS and PET-MAD-S (1.6), which have no spin, tried 12,274 structures, with the added atoms on the surface, in its bonds and beneath it. From the lowest, 200 more were tried on another learned potential. In at least one round the lowest there didn't count, as part of its layer had come off or stood too high. The lowest structures with other added elements were also tried here, first on a learned potential. The surface's own atoms could move, but none was added or lost. A structure didn't count if a molecule had come off, if two like added atoms had bonded, if one lay among the held atoms, or if it stood over 6 Å above the starting top. DFT calculated 20 of them and relaxed 9, with PET-MAD-S choosing the optimiser's steps. DFT ranked them without spin, apart from the few that had a search for lower states, and then tried 1 of the others again with spin. The lowest in this cell needn't be the real surface's form, nor one that it can reach.", "known_errors": "This kind's check against measurements passed for structures, and missed for energies and levels. In r²SCAN+rVV10, 25 bond lengths of adatoms on metals, Si and Ge were off by a mean 1.3% (0.03 Å), and the commonest site was right in all 30 layers, though for I on Ni(100) the lowest structure was a rebuilt one, and not the measured overlayer. It overbound H, O, Cl and I on metals by a mean 12% of the bond to the free atom (0.41 eV in 14 cases, against a mark of 8%), and by 28% in the four with a halogen. On those 14, rev-vdW-DF2 erred by 12% and RPBE by 5%. They take the lowest calculated coverage, which can be below the measured one. In r²SCAN+rVV10, eight changes of a work function, ionisation energy or electron affinity were off by a mean 38% (0.51 eV, against a mark of 25%), and 11 of 12 measured signs were right. The largest error was 87% (2.6 eV), for O on diamond, where the search found a rebuilt layer that the real surface needn't have. No binding energy was checked on a semiconductor. Against nine measured enthalpies of reactions among main-group gases, the bare electronic energies were off by a mean 2% (0.16 eV) in r²SCAN+rVV10, 8% in RPBE, 5% in rev-vdW-DF2 and 2% in HSE06. Against four of tungsten's fluorides, which also lack spin–orbit coupling, r²SCAN+rVV10 overbound by a mean 7% (0.9 eV). Removal energies haven't been checked against measurements, and aren't etch rates. They can jump by several eV between coverages, with how well the hole heals. Of about 1,600 whose remaining atoms another calculation also reached, a fifth were over 10% lower with the rest in its lowest known form. RPBE's removal energies can be far below the others'. In one test each on Si, TiN and HfO₂, relaxing the slabs in RPBE at its own volume raised them by 1, 5 and 19% (up to 0.65 eV), which closed under a fifth of that difference. A second search, twice as hard and from another seed, ended over 0.05 eV a cell above or below the first in 3 of 78 plain overlayers, and in 33 of 76 rebuilt layers. Those 33 differed by a median 3% of the mean reaction energy (0.04 eV), and four by over 10%. On the same structures and one k-point, VASP differed from our DFT code by a mean 0.7% in both 173 reaction energies (0.01 eV) and 100 removal energies (0.03 eV). Lower structures can still have been missed. A rebuilt layer's shift of levels depends on the structure that its search ended in, which all the methods share. In 76 such layers a second search moved it by a mean 22% (0.24 eV) in r²SCAN+rVV10, and by up to 2 eV, with a change of sign. It moved 78 plain overlayers' shifts by a mean 4%, and seven of those by 0.05 to 0.5 eV.", "lowest_structure_in_r²SCAN+rVV10": "Back bonds broken in the cell: 28. Added atoms that lie beneath a neighbour: 4. Atoms other than H, N, O, S and halogens that lie over 1.2 Å from the starting places that they best match: 8 C (up to 2.8 Å) and 8 Si (up to 3.1 Å; 8 lifted by over 1.5 Å, and at most 2.9). With so many moved, another matching of the atoms could give far fewer broken and new bonds. New bonds among the surface's own atoms: 8 C–C and 4 C–Si.", "reaction_energies_eV (negative is downhill)": [{"reaction": "1/2 F₂(g) → F(surface)", "mean_from_the_starting_surface": {"r²SCAN+rVV10": -4.05, "RPBE": -3.5, "rev-vdW-DF2": -3.8, "HSE06": -3.85}, "methods_on_its_sign": "they agree", "mean_from_24_to_32_in_the_cell": {"r²SCAN+rVV10": -3.55, "RPBE": -2.96, "rev-vdW-DF2": -3.24, "HSE06": -3.24}}, {"reaction": "F(g) → F(surface)", "mean_from_the_starting_surface": {"r²SCAN+rVV10": -4.92, "RPBE": -4.48, "rev-vdW-DF2": -4.98, "HSE06": -4.62}, "methods_on_its_sign": "they agree"}, {"reaction": "HF(g) → F(surface) + 1/2 H₂(g)", "mean_from_the_starting_surface": {"r²SCAN+rVV10": -1.24, "RPBE": -0.81, "rev-vdW-DF2": -1.09, "HSE06": -0.94}, "methods_on_its_sign": "they agree"}], "taking_off_an_atom": {"about": "The energy to take one atom of the surface into the gas, alone or with ligands from within 5 Å. PET-MAD-S ranked up to 12 unlike atoms that have enough within that reach, mostly with only their own and the nearest others, and DFT relaxed what the easiest of those left behind. That had no further search, so each value is an upper bound on its reaction's energy in this cell. A lone atom was taken from a modified site. Bonds and moves are net changes, since a like atom can drop into the hole. Only these products were tried.", "from_this_surface": [{"leaves_as": "SiF₃(g)", "its_unpaired_electrons_in_r²SCAN+rVV10": 1, "energy_eV": {"r²SCAN+rVV10": 1.27, "RPBE": -0.71, "rev-vdW-DF2": 0.92, "HSE06": 0.3}, "methods_on_the_sign": "they disagree, though the two with dispersion agree", "bonds_cut": {"C–Si": 1, "Si–F": 2}, "net_bonds_gained_by_the_rest": {"Si–F": 1}, "its_ligands": "It had 3 of its 3 ligands, but by the net change it left 1 of those behind, and took 1 from other atoms.", "atoms_tried": 8, "largest_move_of_the_rest_Å": 1.9}, {"leaves_as": "SiF₄(g)", "its_unpaired_electrons_in_r²SCAN+rVV10": 0, "energy_eV": {"r²SCAN+rVV10": -0.26, "RPBE": -2.58, "rev-vdW-DF2": -0.79, "HSE06": -1.56}, "methods_on_the_sign": "they agree", "bonds_cut": {"C–Si": 1, "Si–F": 3}, "net_bonds_gained_by_the_rest": {"Si–F": 2}, "its_ligands": "It had 3 of its 4 ligands, but by the net change it left 1 of those behind, and took 2 from other atoms.", "atoms_tried": 4, "largest_move_of_the_rest_Å": 2.24}, {"leaves_as": "CF₄(g)", "its_unpaired_electrons_in_r²SCAN+rVV10": 0, "energy_eV": {"r²SCAN+rVV10": 9.13, "RPBE": 6.35, "rev-vdW-DF2": 8.01, "HSE06": 7.82}, "methods_on_the_sign": "they agree", "bonds_cut": {"Si–F": 4, "C–C": 1, "C–Si": 2}, "net_bonds_gained_by_the_rest": {"Si–Si": 2, "C–Si": 1}, "its_ligands": "It had none of its 4 ligands, and took 4 from other atoms.", "atoms_tried": 3, "largest_move_of_the_rest_Å": 2.16, "doubts": ["Some of these results are doubtful; see the notes after them."], "notes_on_the_results": {"doubts": ["Its relaxation ended with a force of 0.11 eV/Å."]}}], "from_the_starting_surface": [{"leaves_as": "Si(g)", "its_unpaired_electrons_in_r²SCAN+rVV10": 2, "energy_eV": {"r²SCAN+rVV10": 7.31, "RPBE": 6.17, "rev-vdW-DF2": 6.78, "HSE06": 7.17}, "methods_on_the_sign": "they agree", "bonds_cut": {"C–Si": 3}, "net_bonds_gained_by_the_rest": {"C–C": 2, "C–Si": -2}, "atoms_tried": 3, "largest_move_of_the_rest_Å": 2.42, "with_the_rest_in_its_lowest_known_form": {"about": "Another calculation reached a lower structure of the remaining atoms, by taking SiS off the surface with added S (1 in the cell). Getting there from this one may take several hops, which weren't calculated.", "energy_eV": {"r²SCAN+rVV10": 7.08, "RPBE": 5.91, "rev-vdW-DF2": 6.54, "HSE06": 6.98}}}]}, "the_modified_layer": {"about": "All in r²SCAN+rVV10, as means over each group. For the surface's own atoms, two numbers are the values before and after the modification. Bonds are judged by distance. A back bond joins two of the starting surface's atoms, other than H and terminal groups, and counts as broken once it's 25% longer or another atom has gone into it. ICOHP (more negative for a stronger covalent bond, and not a bond energy) and the bond order ICOBI come from our DFT code's own, still provisional projection, and compare only between bonds of the same elements. Bader's charges are left out where their basins are in doubt. Löwdin's depend on the projection, and show only trends.", "added_atoms": [{"atoms": "28 F, bonded to 1 Si", "height_over_those_Å": 0.78, "Bader_charge_e": -0.86, "Löwdin_charge_e": -0.45, "F–Si": {"length_Å": 1.575, "range_Å": [1.55, 1.61], "ICOHP_eV": -9.09, "ICOBI": 0.67}}, {"atoms": "4 F, bonded to 1 Si, with at least one of those over 0.6 Å above it", "height_over_those_Å": -0.74, "Bader_charge_e": -0.86, "Löwdin_charge_e": -0.44, "F–Si": {"length_Å": 1.554, "ICOHP_eV": -9.52, "ICOBI": 0.71}}], "lowest_and_highest_added_atom_over_the_starting_top_Å": [-0.39, 3.86], "mean_distance_to_the_nearest_like_added_atom_Å": {"F": 2.48}, "the_surface's_atoms": [{"atoms": "8 Si, bonded to 1 F of the added atoms", "rise_Å": -0.12, "Bader_charge_e": [2.9, 3.03], "change_of_Löwdin_charge_e": 0.29, "back_bonds_an_atom": {"before": 4.0, "kept": 3.0, "broken": 1.0}, "kept_back_bonds": {"to": "C", "length_Å": [1.889, 1.859], "ICOHP_eV": [-7.02, -7.31], "ICOBI": [0.795, 0.796]}}, {"atoms": "8 lifted Si, bonded to 3 F of the added atoms", "rise_Å": 2.5, "Bader_charge_e": [2.75, 3.3], "change_of_Löwdin_charge_e": 0.76, "back_bonds_an_atom": {"before": 3.0, "kept": 0.5, "broken": 2.5, "new": {"C": 0.5}}, "kept_back_bonds": {"to": "C", "length_Å": [1.749, 1.864], "ICOHP_eV": [-9.51, -7.25], "ICOBI": [1.243, 0.696]}}], "broken_back_bonds_in_the_cell": 28}, "levels_eV": {"about": "The edges are the highest filled and lowest empty levels on the mesh, from the vacuum over the top face. The whole slab's are often states of its untreated back, so the upper half's take only levels with a third or more of their weight above about the starting slab's middle, and can jump by 1 eV or more as a level crosses that share. They are a thin slab's, which may be surface states, and aren't the bulk's ionisation energy or electron affinity.", "edges": {"r²SCAN+rVV10": {"before": {"whole_slab": [-5.64, -4.63], "upper_half": [-5.64, -4.63]}, "after": {"whole_slab": [-6.35, -5.43], "upper_half": [-6.35, -5.1]}}, "HSE06": {"before": {"whole_slab": [-5.95, -4.39], "upper_half": [-5.95, -4.39]}, "after": {"whole_slab": [-6.82, -5.34], "upper_half": [-6.82, -4.91]}}}, "rise_of_the_vacuum_level_over_the_held_atoms'_potential": {"r²SCAN+rVV10": 0.97, "RPBE": 0.96, "rev-vdW-DF2": 0.95, "HSE06": 1.13}}, "other_structures": {"others_that_r²SCAN+rVV10_relaxed_to_within_0.01_to_0.2_eV_a_cell": 2}, "structure": {"about": "Relaxed in r²SCAN+rVV10, in Cartesian Å, and without its 64 deepest atoms.", "cell": [[10.652, 0.0, 0.0], [0.0, 10.068, 0.0], [0.0, 0.0, 29.0]], "added": ["F 10.63 5.12 15.15", "F 0.03 0.09 15.15", "F 5.64 5.41 15.01", "F 5.01 0.37 15.00", "F 8.72 6.94 14.68", "F 1.94 1.91 14.68", "F 3.26 6.67 14.64", "F 7.39 1.64 14.64", "F 8.42 4.20 14.55", "F 2.24 9.23 14.55", "F 3.88 3.75 14.51", "F 6.78 8.78 14.51", "F 10.50 3.07 13.65", "F 0.15 8.11 13.65", "F 9.05 0.37 13.36", "F 1.60 5.41 13.36", "F 6.12 3.52 13.35", "F 4.53 8.55 13.35", "F 6.86 6.40 13.10", "F 3.80 1.38 13.09", "F 2.21 3.18 12.45", "F 8.44 8.21 12.44", "F 8.27 2.59 12.40", "F 2.39 7.62 12.40", "F 5.44 3.02 10.95", "F 5.22 8.05 10.95", "F 10.56 8.07 10.95", "F 0.10 3.04 10.95", "F 3.60 0.39 10.90", "F 7.06 5.42 10.90", "F 8.88 0.45 10.90", "F 1.77 5.48 10.90"], "others": ["Si 0.80 9.50 13.97", "Si 9.85 4.46 13.97", "Si 5.06 4.54 13.85", "Si 5.59 9.57 13.85", "Si 2.84 6.35 13.17", "Si 7.82 1.31 13.17", "Si 8.36 6.83 13.16", "Si 2.29 1.80 13.16", "C 9.53 5.54 12.48", "C 1.13 0.50 12.48", "C 4.29 5.45 12.43", "C 6.37 0.42 12.43", "C 9.76 5.49 11.21", "C 0.90 0.46 11.21", "C 4.48 5.46 11.16", "C 6.18 0.42 11.16", "C 9.68 5.64 9.86", "C 0.97 0.60 9.86", "C 4.38 5.65 9.82", "C 6.28 0.62 9.82", "Si 9.71 7.61 9.68", "Si 0.94 2.57 9.68", "Si 6.27 2.57 9.67", "Si 4.38 7.60 9.67", "Si 7.90 4.89 9.65", "Si 2.76 9.92 9.65", "Si 2.59 4.89 9.64", "Si 8.07 9.92 9.64", "C 2.62 3.13 9.63", "C 8.04 8.16 9.63", "C 2.72 8.17 9.62", "C 7.94 3.13 9.62", "Si 3.52 2.52 8.21", "Si 7.14 7.55 8.21", "Si 1.82 7.55 8.21", "Si 8.84 2.52 8.21", "Si 0.02 5.00 8.20", "Si 10.64 10.03 8.20", "C 0.04 8.16 8.19", "C 10.62 3.13 8.19", "C 5.29 3.13 8.18", "C 5.36 8.17 8.18", "Si 5.35 5.00 8.18", "Si 5.31 10.03 8.18", "C 3.57 0.63 8.17", "C 7.08 5.66 8.17", "C 1.76 5.66 8.17", "C 8.89 0.63 8.17"]}, "run_times": ["r²SCAN+rVV10 relaxation of the starting surface in our DFT code, with other functionals' single points (112 atoms): 855 s on 16 vCPUs (Intel Xeon).", "r²SCAN+rVV10 relaxations of a gas in our DFT code, with other functionals' single points, 8 runs (1 to 5 atoms): 29 to 1,851 s each on 8 vCPUs (AMD EPYC).", "relaxations with the treatment undone, on the learned potential PET-MAD-S (1.6): 20 s on 16 vCPUs (Intel Xeon 6975P-C).", "r²SCAN+rVV10 relaxations of the surfaces that products leave behind, in our DFT code, with other functionals' single points (111 atoms): 4,092 s on 16 vCPUs (Intel Xeon).", "HSE06 single points in our DFT code, from r²SCAN+rVV10's states, 2 runs (112 to 139 atoms): 55 to 149 s each on one H100.", "basin hopping on the learned potentials PET-MAD-XS and PET-MAD-S (1.6), 2 runs (144 atoms): 4,080 to 5,126 s each on 16 vCPUs (AMD EPYC).", "random changes to structures, with no calculation: 11 s on 4 vCPUs (AMD EPYC).", "relaxations with a learned potential, and not DFT, 2 runs (144 atoms): 2 to 41 s each on one shared H100.", "r²SCAN+rVV10 relaxations of a coverage's candidates in our DFT code, with other functionals' single points, 2 runs (144 atoms): 1,517 to 3,065 s each on 16 vCPUs (AMD EPYC, AMD EPYC 9755).", "r²SCAN+rVV10 relaxations of the surfaces that products leave behind, in our DFT code, with other functionals' single points (140 atoms): 8,424 s on 32 vCPUs (Intel Xeon).", "a look for atoms to remove, on the learned potential PET-MAD-S (1.6): 198 s on 32 vCPUs (AMD EPYC 9755)."]}